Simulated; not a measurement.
{"formula": "Y4ScPd5", "space_group": "P4/mmm", "property": "relaxed structure and formation energy", "method": {"name": "r²SCAN", "program": "dft", "known_error": "On alloys and other crystals with few anions or none in our tests, it missed measured formation enthalpies by 0.05 eV per atom and volumes by 1.5% on average. Its competing phases and elements may have used any of our builds. Put on one zero, their energies agreed within 0.13 meV per atom in nine of ten, but about one magnetic run in fifty ended in another state."}, "notes": ["A learned potential took the relaxation's first steps, and DFT finished it. No distortion of lower symmetry was looked for, except any that an order of spins or orbitals brings, so the crystal may be unstable against one.", "The hull is built from a list of measured and predicted phases of these elements, in the same method. Most of those were relaxed by a learned potential and then loosely by DFT, which in a few left the potential's cell as it was.", "In our tests the cohesive energies of 22 transition metals missed by 0.4 eV per atom on average, and a compound carries its elements' errors in proportion.", "The states at the Fermi level are averaged over about 0.1 eV.", "A label such as Y1 counts that element's sites, in the structure's order.", "The formation energy is relative to hcp Y (ferromagnetic in r²SCAN, unlike the real metal; the moments lower that metal by about 40 meV per Y atom), hcp Sc (ferromagnetic in r²SCAN, unlike the real metal; the moments lower that metal by about 40 meV per Sc atom) and fcc Pd (ferromagnetic in r²SCAN, unlike the real metal; the moments lower that metal by about 10 meV per Pd atom).", "Our list of phases has no other structure of this formula, so none was compared."], "structure": {"cell": {"a": 3.455, "c": 17.336}, "sites": [["Y", "2g", 0, 0, 0.1932], ["Y", "2g", 0, 0, 0.3976], ["Sc", "1a", 0, 0, 0], ["Pd", "1d", 0.5, 0.5, 0.5], ["Pd", "2h", 0.5, 0.5, 0.0876], ["Pd", "2h", 0.5, 0.5, 0.295]], "relaxed_in": "r²SCAN", "before_relaxation": {"source": "a calculated one from the Alexandria database", "space_group": "P4/mmm", "cell": {"a": 3.439, "c": 17.769}, "sites": [["Y", "2g", 0, 0, 0.1928], ["Y", "2g", 0, 0, 0.3974], ["Sc", "1a", 0, 0, 0], ["Pd", "1d", 0.5, 0.5, 0.5], ["Pd", "2h", 0.5, 0.5, 0.0875], ["Pd", "2h", 0.5, 0.5, 0.2953]]}}, "values": {"formation_energy_eV_per_atom": -0.883, "energy_above_hull_meV_per_atom": 35, "cohesive_energy_eV_per_atom": 4.98, "band_gap_eV": 0.0, "states_at_fermi_level_per_eV_per_atom": 0.6, "unenhanced_sommerfeld_coefficient_mJ_per_K2_per_mol_of_atoms": 1.4, "density_g_per_cm3": 7.48, "volume_Å3_per_atom": 20.69, "magnetic_order": "none", "dimensions_of_bonding": 3, "is_polar": false, "nearest_neighbours_Å": {"Sc–Pd": 2.88, "Y–Pd": 3.01}, "neighbours": {"Y1": "8 Pd (4 at 3.01 and 4 at 3.05 Å), 1 Sc at 3.35 Å and 5 Y (4 at 3.45 and 1 at 3.54 Å)", "Y2": "8 Pd at 3.02 Å and 6 Y (4 at 3.45, 1 at 3.54 and 1 at 3.55 Å)", "Sc": "8 Pd at 2.88 Å, 2 Y at 3.35 Å and 4 Sc at 3.45 Å", "Pd1": "8 Y at 3.02 Å and 6 Pd (4 at 3.45 and 2 at 3.55 Å)", "Pd2": "4 Sc at 2.88 Å, 5 Pd (1 at 3.04 and 4 at 3.45 Å) and 4 Y at 3.05 Å", "Pd3": "8 Y (4 at 3.01 and 4 at 3.02 Å) and 6 Pd (4 at 3.45, 1 at 3.55 and 1 at 3.60 Å)"}, "lowest_mixture_of_other_formulas": [{"formula": "YPd", "space_group": "Cmcm", "share_of_atoms": 0.8, "formation_energy_eV_per_atom": -0.921, "structure_is_from": "the Materials Project"}, {"formula": "ScPd", "space_group": "Pm-3m", "share_of_atoms": 0.2, "formation_energy_eV_per_atom": -0.908, "structure_is_from": "the Materials Project"}], "energy_above_that_mixture_meV_per_atom": 35}, "notes_on_the_results": {"notes": ["No lower state came from starting with parallel spins."]}, "run_times": {"relaxation_and_ground_state": ["The learned potential PET-MAD, first guess at the structure, which DFT may not use (10 atoms): 20 s on 4 vCPUs (Intel Xeon).", "r²SCAN single point, 5 runs (10 atoms): from 11 s (144 k-points, light settings) to 17 s (144 k-points, spin-polarised, light settings) on 4 vCPUs (AMD EPYC), summing to 76 s.", "r²SCAN relaxation (10 atoms, 256 k-points, 4 steps): 7 s on 16 vCPUs (AMD EPYC).", "r²SCAN single point with band energies (10 atoms, 256 k-points, bands at 126 k-points): 13 s on 16 vCPUs (AMD EPYC).", "Together these used 12 vCPU-minutes."]}}